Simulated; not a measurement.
{"formula": "Hf2ZrPt4Sb4", "space_group": "I-42m", "property": "point defect", "of": {"defect": "interstitial H"}, "method": {"name": "r²SCAN supercell at one k-point, searched from several starting structures in PBEsol, corrected for its size, and set against HSE06's band edges", "program": "VASP 6.6.1, with our DFT code for the band edges and the permittivity, and pydefect 0.10.1 for the correction", "known_error": "Hydrogen's levels were 0.07 eV from measured ones on average in eight semiconductors; formation energies were 0.5 eV off for Schottky and Frenkel pairs, nearly all in halides, and a like calculation of neutral oxygen vacancies was 0.8 eV off."}, "notes": ["Charges from +1 to −1 were calculated, in a supercell of 55 atoms whose images lie 11.8 Å apart. There, at one mean-value k-point, away from Γ, VASP relaxed 15 defect structures with PBEsol, and then, with r²SCAN, the best at each charge that the defect held. A relaxation stops, often at its first step in the second functional, once it is predicted to gain under 4 meV more in the first or 8 meV in the second, and that gain is counted. One that runs out of steps may have up to 50 meV left. The size correction (after Kumagai and Oba) uses a static permittivity of 17.8 to 18.4 by axis.", "H₂ is taken as no richer than at 1000 K and 1 bar, and all else is at 0 K.", "Only its likeliest places were calculated, so a lower one may have been missed. Only the nearest neighbours are listed, so longer bonds may be left out.", "The remaining notes are on the crystal's structure and ground state.", "The gap in r²SCAN is typically 20 to 30% too narrow, by our tests.", "With spin–orbit coupling a gap in r²SCAN is usually too narrow, so it needn't be nearer the real one than the gap without."], "values": {"host_band_gap_eV": 1.47, "stable_charges": [1, -1], "transition_levels": [{"charges": "+1/-1", "above_valence_band_eV": 0.98, "below_conduction_band_eV": 0.48}], "formation_energy_with_fermi_level_at_valence_band_top_eV": {"+1": 0.7, "0": 2.13, "-1": 2.67}, "formation_energy_with_fermi_level_in_mid_gap_eV": 1.43, "growth_for_these_energies": {"favours_the_defect": "most", "chemical_potentials_from_elements_at_0_K_eV": {"H": -0.71}, "in_equilibrium_with": ["H₂ gas at 1000 K and 1 bar"]}, "capture_of_a_carrier": {"charge_before": 0, "captures": "electron", "zero_phonon_line_eV": 0.93, "relaxation_energy_eV": 1.01, "mean_phonon_energy_meV": null, "huang_rhys_factor": null, "classical_barrier_to_nonradiative_capture_eV": null, "emission_peak_if_radiative_eV": null, "emission_width_at_300_K_eV": null}}, "structure": {"cell": {"a": 6.371, "c": 12.482}, "sites": [["Hf", "4d", 0, 0.5, 0.25], ["Zr", "2a", 0, 0, 0], ["Pt", "8i", 0.2358, 0.2358, 0.1321], ["Sb", "4c", 0, 0.5, 0], ["Sb", "4e", 0, 0, 0.2662]], "relaxed_in": "r²SCAN", "starting_structure": "a calculated one from the Open Quantum Materials Database"}, "ground_state": {"method": "r²SCAN", "program": "our DFT code", "energy_above_hull_meV_per_atom": 0, "magnetic_order": "none"}, "notes_on_the_results": {"notes": ["Aligned by the mean electrostatic potential, HSE06's valence-band top lies 0.17 eV below r²SCAN's, and its conduction-band bottom 0.03 eV above r²SCAN's, whose gap is 1.27 eV with the supercell's settings. These values leave out spin–orbit coupling, which narrows the ground state's gap by 0.15 eV. Unless it is said below, a deep level stays put while those edges move, so its depth changes by that edge's shift.", "The level (+1/−1) takes more than one electron at once (negative U), and there the charge 0 lies 0.44 eV higher.", "At a charge of +1, it has 1 Pt at 1.61 Å. At a charge of −1, it has 1 Hf at 1.91 Å.", "At a charge of 0 the defect can capture an electron from the conduction-band bottom, which frees 0.93 eV. The atoms then rearrange, by 9.2 amu^½ Å in mass-weighted distance, and give 1.01 eV to phonons, which is more than that, so it gives off no light. An atom moves by 1.5 Å or more, so that distance is too long if a like site lies nearer. By the forces that set off that motion, the phonons' mean energy is 3 meV, and so the Huang–Rhys factor is 348. The two states' parabolas cross 0.00 eV up, which is the classical barrier to capture without light. Any error in HSE06's gap passes into these energies. This capture is at the level (0/−1), 0.54 eV above the valence-band top and 0.93 eV below the conduction-band bottom. That isn't among the levels above, since the state at a charge of 0 misses being stable by 0.44 eV where it comes nearest. In that state, with one unpaired electron, it has 1 Pt at 1.60 Å. One pair of parabolas doesn't describe so long a move, so the phonons' energy, the Huang–Rhys factor and the barrier can't be trusted. In our tests in GaN, this method's emission peaks were 0.15 to 0.9 eV too low."]}, "run_times": {"this_property": ["Our DFT code, r²SCAN single point (11 atoms, 36 k-points): 18 s on 4 vCPUs (Intel Xeon).", "Our DFT code, HSE06 single point with band energies (11 atoms, 75 k-points, bands at 5 k-points): 4.5 min on 16 vCPUs (Intel Xeon).", "Our DFT code, r²SCAN single point with band energies (11 atoms, 75 k-points, bands at 4 k-points): 11 s on 4 vCPUs (Intel Xeon).", "Our DFT code, r²SCAN DFPT Γ-point phonons, permittivity and Born charges with their ground state (11 atoms, 75 k-points, further k-points of its own for the field's response): 86 s on 16 vCPUs (AMD EPYC).", "pydefect, finite-size charge corrections, 17 runs: 2 to 3 s each on 4 vCPUs (AMD EPYC), summing to 36 s.", "Its runs, timed or not, include those on the perfect crystal, and any on an element, but not those behind its hull of competing phases."]}}